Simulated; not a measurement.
{"series": "ZrO2 with 2n La on cation sites and n anion vacancies, in a cell of 32 formula units, with the dopants filling adjacent cation planes in turn, normal to the polar phase's b axis, stress-free", "what_changes": "the number n", "about": "These values are gathered from the members' own records, and the series may have further members that aren't given here. A pair of members is compared in the methods that have both. The methods disagree on it if two put it in opposite orders, each by more than any stated margin, and it's otherwise too close to tell if one is within that margin. Signs are counted likewise. A percentage is null where the mean size is within the margin. Agreement between methods doesn't show that they're right.", "quantities": [{"quantity": "the monoclinic (P2₁/c) phase's energy over the polar phase's, in meV per formula unit", "methods_and_checks": ["DFT, from structures that the learned potential PET-MAD proposed. Each semilocal functional has its own relaxations, and any other method is a single point on those of r²SCAN+rVV10. The nearest checks against measurements follow, for r²SCAN+rVV10. The tetragonal phase's energy over the monoclinic's at 0 K, against the heats of that change in hot HfO2 and ZrO2: 28% too high on 2 values (mark 30%); the change is 98% off. This missed our marks. Whether the dopants with which one lab found a high remanent polarisation (Y, La, Sr, Ba, Nd, Sm and Er) favour polar over monoclinic HfO2, at 6.25%, more than those with a low one (Al, Ga, In, Mg, Co and Ni): 42 of 42 pairs go the right way. This met our marks. The order within either group wasn't tested. Which way HfO2's phases move with more Y, Sr, Ba, Mg or Ce, against experiment: 5 of 6 go the right way. This met our marks. The wrong one is Mg's."], "members": [{"member": "n = 0 (Zr32O64)", "r²SCAN+rVV10": -34.2, "r²SCAN": -50.4, "PBEsol": -52.7, "LDA": -39.5, "HSE06": -62.7, "RPA@r²SCAN": -39.3}, {"member": "n = 1 (Zr30La2O63)", "r²SCAN+rVV10": -13.9, "r²SCAN": -27.5, "PBEsol": -30.1, "LDA": -17.5, "HSE06": -36.8}, {"member": "n = 2 (Zr28La4O62)", "note": "The polar phase isn't kept in r²SCAN.", "PBEsol": -15.8, "LDA": -2.5, "HSE06": -28.2}]}, {"quantity": "the tetragonal (P4₂/nmc) phase's energy over the polar phase's, in meV per formula unit", "methods_and_checks": ["DFT, from structures that the learned potential PET-MAD proposed. Each semilocal functional has its own relaxations, and any other method is a single point on those of r²SCAN+rVV10. The nearest checks against measurements follow, for r²SCAN+rVV10. The tetragonal phase's energy over the monoclinic's at 0 K, against the heats of that change in hot HfO2 and ZrO2: 28% too high on 2 values (mark 30%); the change is 98% off. This missed our marks. Whether the dopants with which one lab found a high remanent polarisation (Y, La, Sr, Ba, Nd, Sm and Er) favour polar over monoclinic HfO2, at 6.25%, more than those with a low one (Al, Ga, In, Mg, Co and Ni): 42 of 42 pairs go the right way. This met our marks. The order within either group wasn't tested. Which way HfO2's phases move with more Y, Sr, Ba, Mg or Ce, against experiment: 5 of 6 go the right way. This met our marks. The wrong one is Mg's."], "members": [{"member": "n = 0 (Zr32O64)", "r²SCAN+rVV10": 26.8, "r²SCAN": 30.4, "PBEsol": 26.0, "LDA": 10.1, "HSE06": 31.7, "RPA@r²SCAN": 24.3}, {"member": "n = 1 (Zr30La2O63)", "r²SCAN+rVV10": 8.2, "r²SCAN": 12.3, "PBEsol": 5.2, "LDA": -12.5, "HSE06": 11.5}, {"member": "n = 2 (Zr28La4O62)", "note": "The polar phase isn't kept in r²SCAN. Its own record lists a doubt. The cell that is listed as tetragonal is so only on average. It has distorted with the cell's own period, and only 29% of the Hf and Zr that could have eight bonds keep them. An undistorted tetragonal phase would lie higher.", "PBEsol": -34.9, "LDA": -45.1, "HSE06": -30.8}]}, {"quantity": "the polar phase's gap, in eV", "methods_and_checks": ["DFT, from structures that the learned potential PET-MAD proposed. Each semilocal functional has its own relaxations, and any other method is a single point on those of r²SCAN+rVV10. The gap counts a defect's level. The nearest checks against measurements follow. The HSE06 gap, against a film of Hf0.5Zr0.5O2: 6% too high on 1 value (mark 10%). This met our marks."], "members": [{"member": "n = 0 (Zr32O64)", "r²SCAN+rVV10": 4.4, "r²SCAN": 4.4, "PBEsol": 3.87, "LDA": 3.9, "HSE06": 5.52, "G₀W₀@r²SCAN": 5.76}, {"member": "n = 1 (Zr30La2O63)", "r²SCAN+rVV10": 3.86, "r²SCAN": 3.92, "PBEsol": 3.42, "LDA": 3.39, "HSE06": 4.94}, {"member": "n = 2 (Zr28La4O62)", "note": "The polar phase isn't kept in r²SCAN.", "r²SCAN+rVV10": 3.87, "PBEsol": 3.51, "LDA": 3.49, "HSE06": 5.01}], "agreement": {"margin": 0.03, "all methods": {"on_each_member's_sign": {"agree": 3, "disagree": 0}, "on_each_pair's_order": {"agree": 2, "disagree": 0, "too_close_to_tell": 1}}, "PBEsol against r²SCAN+rVV10": {"on_each_member's_sign": {"agree": 3, "disagree": 0}, "on_each_pair's_order": {"agree": 2, "disagree": 0, "too_close_to_tell": 1}, "mean_difference": -0.443, "mean_absolute_difference_as_percent_of_the_mean_size": 11.0, "mean_absolute_difference_in_changes_between_members_as_percent_of_their_mean_size": 31.5}, "LDA against r²SCAN+rVV10": {"on_each_member's_sign": {"agree": 3, "disagree": 0}, "on_each_pair's_order": {"agree": 2, "disagree": 0, "too_close_to_tell": 1}, "mean_difference": -0.45, "mean_absolute_difference_as_percent_of_the_mean_size": 11.1, "mean_absolute_difference_in_changes_between_members_as_percent_of_their_mean_size": 22.2}, "HSE06 against r²SCAN+rVV10": {"on_each_member's_sign": {"agree": 3, "disagree": 0}, "on_each_pair's_order": {"agree": 2, "disagree": 0, "too_close_to_tell": 1}, "mean_difference": 1.11, "mean_absolute_difference_as_percent_of_the_mean_size": 27.5, "mean_absolute_difference_in_changes_between_members_as_percent_of_their_mean_size": 11.1}, "r²SCAN against r²SCAN+rVV10": {"on_each_member's_sign": {"agree": 2, "disagree": 0}, "on_each_pair's_order": {"agree": 1, "disagree": 0}, "mean_difference": 0.03, "mean_absolute_difference_as_percent_of_the_mean_size": 0.7, "mean_absolute_difference_in_changes_between_members_as_percent_of_their_mean_size": 11.1}}}, {"quantity": "the barrier to uniform reversal by the tetragonal structure, in meV per formula unit", "methods_and_checks": ["DFT, from structures that the learned potential PET-MAD proposed. Each semilocal functional has its own relaxations, and any other method is a single point on those of r²SCAN+rVV10. A barrier is its top over the starting state, so it leaves out the larger climb from any lower structure on the way. Barriers have no measured values. The nearest checks against measurements follow, for r²SCAN+rVV10. The steepest slope of a uniform reversal's energy against its polarisation, on the route where it's least, against the coercive fields along c of (111) HfO2 films with Ce, Y or Zr: 7.7 times as large on 5 values (mark 50%). This missed our marks. Films switch by nuclei and moving walls."], "members": [{"member": "n = 0 (Zr32O64)", "r²SCAN+rVV10": 42.2, "r²SCAN": 40.8, "PBEsol": 41.5, "LDA": 39.0, "HSE06": 41.1, "RPA@r²SCAN": 45.6}, {"member": "n = 1 (Zr30La2O63)", "r²SCAN+rVV10": 41.9, "r²SCAN": 40.0, "PBEsol": 37.3, "LDA": 36.5, "HSE06": 37.9}, {"member": "n = 2 (Zr28La4O62)", "note": "No value, as the reversed state distorted past our own limits for counting it as that phase, or changed its variant."}], "agreement": {"margin": 2.0, "all methods": {"on_each_member's_sign": {"agree": 2, "disagree": 0}, "on_each_pair's_order": {"agree": 0, "disagree": 0, "too_close_to_tell": 1}}, "r²SCAN against r²SCAN+rVV10": {"on_each_member's_sign": {"agree": 2, "disagree": 0}, "on_each_pair's_order": {"agree": 0, "disagree": 0, "too_close_to_tell": 1}, "mean_difference": -1.65, "mean_absolute_difference_as_percent_of_the_mean_size": 3.9, "mean_absolute_difference_in_changes_between_members_as_percent_of_their_mean_size": null}, "PBEsol against r²SCAN+rVV10": {"on_each_member's_sign": {"agree": 2, "disagree": 0}, "on_each_pair's_order": {"agree": 0, "disagree": 0, "too_close_to_tell": 1}, "mean_difference": -2.65, "mean_absolute_difference_as_percent_of_the_mean_size": 6.3, "mean_absolute_difference_in_changes_between_members_as_percent_of_their_mean_size": null}, "LDA against r²SCAN+rVV10": {"on_each_member's_sign": {"agree": 2, "disagree": 0}, "on_each_pair's_order": {"agree": 0, "disagree": 0, "too_close_to_tell": 1}, "mean_difference": -4.3, "mean_absolute_difference_as_percent_of_the_mean_size": 10.2, "mean_absolute_difference_in_changes_between_members_as_percent_of_their_mean_size": null}, "HSE06 against r²SCAN+rVV10": {"on_each_member's_sign": {"agree": 2, "disagree": 0}, "on_each_pair's_order": {"agree": 0, "disagree": 0, "too_close_to_tell": 1}, "mean_difference": -2.55, "mean_absolute_difference_as_percent_of_the_mean_size": 6.1, "mean_absolute_difference_in_changes_between_members_as_percent_of_their_mean_size": null}}}, {"quantity": "the barrier to uniform reversal across the cation planes, in meV per formula unit", "methods_and_checks": ["DFT, from structures that the learned potential PET-MAD proposed. Each semilocal functional has its own relaxations, and any other method is a single point on those of r²SCAN+rVV10. A barrier is its top over the starting state, so it leaves out the larger climb from any lower structure on the way. Barriers have no measured values. The nearest checks against measurements follow, for r²SCAN+rVV10. The steepest slope of a uniform reversal's energy against its polarisation, on the route where it's least, against the coercive fields along c of (111) HfO2 films with Ce, Y or Zr: 7.7 times as large on 5 values (mark 50%). This missed our marks. Films switch by nuclei and moving walls."], "members": [{"member": "n = 0 (Zr32O64)", "r²SCAN+rVV10": 129.1, "r²SCAN": 142.4, "PBEsol": 134.8, "LDA": 130.7, "HSE06": 163.8, "RPA@r²SCAN": 144.0}, {"member": "n = 1 (Zr30La2O63)", "r²SCAN+rVV10": 131.5, "r²SCAN": 143.1, "PBEsol": 134.6, "LDA": 132.3, "HSE06": 162.6}, {"member": "n = 2 (Zr28La4O62)", "note": "The polar phase isn't kept in r²SCAN. Its own record lists a doubt. In LDA, the reversed state of the route across the cation planes relaxed to a structure nearer to the tetragonal phase. On the route across the cation planes, in r²SCAN+rVV10 and PBEsol, an atom ends on another site than its own, as when it fills a vacancy. That hop is part of the route's energies and of the charge that it moves.", "r²SCAN+rVV10": 114.5, "PBEsol": 117.9, "HSE06": 136.5}], "agreement": {"margin": 2.0, "all methods": {"on_each_member's_sign": {"agree": 3, "disagree": 0}, "on_each_pair's_order": {"agree": 2, "disagree": 0, "too_close_to_tell": 1}}, "PBEsol against r²SCAN+rVV10": {"on_each_member's_sign": {"agree": 3, "disagree": 0}, "on_each_pair's_order": {"agree": 2, "disagree": 0, "too_close_to_tell": 1}, "mean_difference": 4.07, "mean_absolute_difference_as_percent_of_the_mean_size": 3.3, "mean_absolute_difference_in_changes_between_members_as_percent_of_their_mean_size": 15.3}, "HSE06 against r²SCAN+rVV10": {"on_each_member's_sign": {"agree": 3, "disagree": 0}, "on_each_pair's_order": {"agree": 2, "disagree": 0, "too_close_to_tell": 1}, "mean_difference": 29.3, "mean_absolute_difference_as_percent_of_the_mean_size": 23.4, "mean_absolute_difference_in_changes_between_members_as_percent_of_their_mean_size": 74.7}, "r²SCAN against r²SCAN+rVV10": {"on_each_member's_sign": {"agree": 2, "disagree": 0}, "on_each_pair's_order": {"agree": 0, "disagree": 0, "too_close_to_tell": 1}, "mean_difference": 12.5, "mean_absolute_difference_as_percent_of_the_mean_size": 9.6, "mean_absolute_difference_in_changes_between_members_as_percent_of_their_mean_size": 70.8}, "LDA against r²SCAN+rVV10": {"on_each_member's_sign": {"agree": 2, "disagree": 0}, "on_each_pair's_order": {"agree": 0, "disagree": 0, "too_close_to_tell": 1}, "mean_difference": 1.2, "mean_absolute_difference_as_percent_of_the_mean_size": 0.9, "mean_absolute_difference_in_changes_between_members_as_percent_of_their_mean_size": 33.3}}}, {"quantity": "the barrier on the lowest free path found, in meV per formula unit", "methods_and_checks": ["DFT, from structures that the learned potential PET-MAD proposed. Each semilocal functional has its own relaxations, and any other method is a single point on those of r²SCAN+rVV10. A barrier is its top over the starting state, so it leaves out the larger climb from any lower structure on the way. On a free path the rows of atoms needn't reverse in step, so its barrier depends on the cell's size. The main method is r²SCAN+rVV10. The other methods have only the saddle that is highest in the main one. Barriers have no measured values. The nearest checks against measurements follow, for r²SCAN+rVV10. The steepest slope of a uniform reversal's energy against its polarisation, on the route where it's least, against the coercive fields along c of (111) HfO2 films with Ce, Y or Zr: 7.7 times as large on 5 values (mark 50%). This missed our marks. Films switch by nuclei and moving walls."], "members": [{"member": "n = 0 (Zr32O64)", "note": "Its rows are in step at its top.", "r²SCAN+rVV10": 42.2, "r²SCAN": 40.8, "PBEsol": 41.6, "LDA": 38.3, "HSE06": 40.9}, {"member": "n = 1 (Zr30La2O63)", "r²SCAN+rVV10": 32.8, "r²SCAN": 30.6, "PBEsol": 29.4, "LDA": 28.6, "HSE06": 28.3}, {"member": "n = 2 (Zr28La4O62)", "note": "The polar phase isn't kept in r²SCAN. Not every route had a reversed state to search towards.", "r²SCAN+rVV10": 34.3, "PBEsol": 32.5, "LDA": 33.9, "HSE06": 31.2}], "agreement": {"margin": 2.0, "all methods": {"on_each_member's_sign": {"agree": 3, "disagree": 0}, "on_each_pair's_order": {"agree": 2, "disagree": 0, "too_close_to_tell": 1}}, "PBEsol against r²SCAN+rVV10": {"on_each_member's_sign": {"agree": 3, "disagree": 0}, "on_each_pair's_order": {"agree": 2, "disagree": 0, "too_close_to_tell": 1}, "mean_difference": -1.93, "mean_absolute_difference_as_percent_of_the_mean_size": 5.3, "mean_absolute_difference_in_changes_between_members_as_percent_of_their_mean_size": 29.8}, "LDA against r²SCAN+rVV10": {"on_each_member's_sign": {"agree": 3, "disagree": 0}, "on_each_pair's_order": {"agree": 2, "disagree": 0, "too_close_to_tell": 1}, "mean_difference": -2.83, "mean_absolute_difference_as_percent_of_the_mean_size": 7.8, "mean_absolute_difference_in_changes_between_members_as_percent_of_their_mean_size": 40.4}, "HSE06 against r²SCAN+rVV10": {"on_each_member's_sign": {"agree": 3, "disagree": 0}, "on_each_pair's_order": {"agree": 2, "disagree": 0, "too_close_to_tell": 1}, "mean_difference": -2.97, "mean_absolute_difference_as_percent_of_the_mean_size": 8.1, "mean_absolute_difference_in_changes_between_members_as_percent_of_their_mean_size": 34.0}, "r²SCAN against r²SCAN+rVV10": {"on_each_member's_sign": {"agree": 2, "disagree": 0}, "on_each_pair's_order": {"agree": 1, "disagree": 0}, "mean_difference": -1.8, "mean_absolute_difference_as_percent_of_the_mean_size": 4.8, "mean_absolute_difference_in_changes_between_members_as_percent_of_their_mean_size": 8.5}}}, {"quantity": "the polarisation that reverses by the tetragonal structure, in μC/cm²", "methods_and_checks": ["DFT, from structures that the learned potential PET-MAD proposed. Each semilocal functional has its own relaxations, and any other method is a single point on those of r²SCAN+rVV10. The nearest checks against measurements follow, for r²SCAN+rVV10. The polarisation by the tetragonal route, against spontaneous ones inferred from Y-doped HfO2 films: 12% off on 3 values (mark 20%). This met our marks. That polarisation, against √3 times the remanent one of (111) HfO2 films with Ce, Y or Zr: 2.1 times as large on 5 values (mark 20%); the changes are 46% off; 2 of 2 go the right way. This missed our marks. A remanent value counts only the part of a film that is polar and switches."], "members": [{"member": "n = 0 (Zr32O64)", "r²SCAN+rVV10": 53.7, "r²SCAN": 51.7, "PBEsol": 54.5, "LDA": 56.4}, {"member": "n = 1 (Zr30La2O63)", "r²SCAN+rVV10": 47.3, "r²SCAN": 45.1, "PBEsol": 47.7, "LDA": 49.0}, {"member": "n = 2 (Zr28La4O62)", "note": "No value, as the reversed state distorted past our own limits for counting it as that phase, or changed its variant."}], "agreement": {"margin": 0.3, "all methods": {"on_each_member's_sign": {"agree": 2, "disagree": 0}, "on_each_pair's_order": {"agree": 1, "disagree": 0}}, "r²SCAN against r²SCAN+rVV10": {"on_each_member's_sign": {"agree": 2, "disagree": 0}, "on_each_pair's_order": {"agree": 1, "disagree": 0}, "mean_difference": -2.1, "mean_absolute_difference_as_percent_of_the_mean_size": 4.2, "mean_absolute_difference_in_changes_between_members_as_percent_of_their_mean_size": 3.1}, "PBEsol against r²SCAN+rVV10": {"on_each_member's_sign": {"agree": 2, "disagree": 0}, "on_each_pair's_order": {"agree": 1, "disagree": 0}, "mean_difference": 0.6, "mean_absolute_difference_as_percent_of_the_mean_size": 1.2, "mean_absolute_difference_in_changes_between_members_as_percent_of_their_mean_size": 6.2}, "LDA against r²SCAN+rVV10": {"on_each_member's_sign": {"agree": 2, "disagree": 0}, "on_each_pair's_order": {"agree": 1, "disagree": 0}, "mean_difference": 2.2, "mean_absolute_difference_as_percent_of_the_mean_size": 4.4, "mean_absolute_difference_in_changes_between_members_as_percent_of_their_mean_size": 15.6}}}, {"quantity": "the polarisation that reverses across the cation planes, in μC/cm²", "methods_and_checks": ["DFT, from structures that the learned potential PET-MAD proposed. Each semilocal functional has its own relaxations, and any other method is a single point on those of r²SCAN+rVV10. The nearest checks against measurements follow, for r²SCAN+rVV10. The polarisation by the tetragonal route, against spontaneous ones inferred from Y-doped HfO2 films: 12% off on 3 values (mark 20%). This met our marks. That polarisation, against √3 times the remanent one of (111) HfO2 films with Ce, Y or Zr: 2.1 times as large on 5 values (mark 20%); the changes are 46% off; 2 of 2 go the right way. This missed our marks. A remanent value counts only the part of a film that is polar and switches."], "members": [{"member": "n = 0 (Zr32O64)", "r²SCAN+rVV10": 66.5, "r²SCAN": 67.8, "PBEsol": 66.2, "LDA": 66.1}, {"member": "n = 1 (Zr30La2O63)", "r²SCAN+rVV10": 65.8, "r²SCAN": 67.4, "PBEsol": 66.1, "LDA": 66.1}, {"member": "n = 2 (Zr28La4O62)", "note": "The polar phase isn't kept in r²SCAN. Its own record lists a doubt. In LDA, the reversed state of the route across the cation planes relaxed to a structure nearer to the tetragonal phase. On the route across the cation planes, in r²SCAN+rVV10 and PBEsol, an atom ends on another site than its own, as when it fills a vacancy. That hop is part of the route's energies and of the charge that it moves.", "r²SCAN+rVV10": 65.2, "PBEsol": 67.7}], "agreement": {"margin": 0.3, "all methods": {"on_each_member's_sign": {"agree": 3, "disagree": 0}, "on_each_pair's_order": {"agree": 0, "disagree": 2, "too_close_to_tell": 1}}, "PBEsol against r²SCAN+rVV10": {"on_each_member's_sign": {"agree": 3, "disagree": 0}, "on_each_pair's_order": {"agree": 0, "disagree": 2, "too_close_to_tell": 1}, "mean_difference": 0.833, "mean_absolute_difference_as_percent_of_the_mean_size": 1.6, "mean_absolute_difference_in_changes_between_members_as_percent_of_their_mean_size": 215.4}, "r²SCAN against r²SCAN+rVV10": {"on_each_member's_sign": {"agree": 2, "disagree": 0}, "on_each_pair's_order": {"agree": 1, "disagree": 0}, "mean_difference": 1.45, "mean_absolute_difference_as_percent_of_the_mean_size": 2.2, "mean_absolute_difference_in_changes_between_members_as_percent_of_their_mean_size": 42.9}, "LDA against r²SCAN+rVV10": {"on_each_member's_sign": {"agree": 2, "disagree": 0}, "on_each_pair's_order": {"agree": 0, "disagree": 0, "too_close_to_tell": 1}, "mean_difference": -0.05, "mean_absolute_difference_as_percent_of_the_mean_size": 0.5, "mean_absolute_difference_in_changes_between_members_as_percent_of_their_mean_size": 100.0}}}]}